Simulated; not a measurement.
{"formula": "SiO2", "space_group": "Fd-3m", "property": "spin–orbit splittings at the band edges", "method": {"name": "r²SCAN with spin–orbit coupling", "program": "dft", "known_error": "In our tests on 11 semiconductors with no atom heavier than tellurium, r²SCAN's split-off energies were typically 5% under the measured ones (in Carrier and Wei, arXiv:cond-mat/0403409), while its gaps are usually too narrow, and its spin splittings have had only one test against measurement (Sakano et al., arXiv:1205.3005)."}, "notes": ["The bands, and so the gap, were made self-consistent with spin–orbit coupling, with no atom moved.", "The crystal has an inversion, which with time reversal keeps every level twofold, so no band's spins are split.", "The remaining notes are on the crystal's structure and ground state.", "The gap in r²SCAN is typically 20 to 30% too narrow, by our tests."], "caution": "The crystal's structure or ground state is in some doubt; see the notes after the results.", "values": {"r²SCAN_gap_without_the_coupling_eV": 6.05, "r²SCAN_gap_with_the_coupling_eV": 6.05, "valence_top_at": "Γ", "conduction_bottom_at": "Γ", "valence_spin_splitting_meV": 0, "valence_spin_splitting_coefficient_α_eV_Å": 0, "conduction_spin_splitting_meV": 0, "conduction_spin_splitting_coefficient_α_eV_Å": 0}, "measured": ["Measured on SiO2 (hexagonal, P3121): band gap 8.9 eV (direct).", "Measured on SiO2 (quartz, P3121): band gap 9.0 eV (approximate).", "Measured on SiO2 (amorphous, fused silica): band gap 9.0 eV (298 K)."], "structure": {"origin_choice": 2, "cell": {"a": 7.401}, "sites": [["Si", "8a", 0.125, 0.125, 0.125], ["O", "16c", 0, 0, 0]], "relaxed_in": "r²SCAN", "starting_structure": "a calculated one from the Materials Project"}, "ground_state": {"method": "r²SCAN", "program": "dft", "energy_above_hull_meV_per_atom": 25, "magnetic_order": "none"}, "notes_on_the_results": {"notes": ["Without the coupling, neither edge is a threefold level that lies clear of the other bands, so no split-off energy is given.", "The remaining notes are on the crystal's structure and ground state.", "The crystal lies 25 meV per atom above another structure of this formula, a measured one (COD 9005017) in space group P3_221."]}, "run_times": {"this_property": ["r²SCAN+SOC single point with band energies (6 atoms, 5×5×5 k-mesh, with a search for the band edges over many further k-points): 4 s on 16 vCPUs (AMD EPYC)."]}}